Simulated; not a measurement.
{"formula": "PtAl3", "space_group": "Cmcm", "property": "relaxed structure and formation energy", "method": {"name": "r²SCAN", "program": "dft", "known_error": "On alloys and other crystals with few anions or none in our tests, it missed measured formation enthalpies by 0.05 eV per atom and volumes by 1.5% on average. Its competing phases and elements may have used any of our builds. Put on one zero, their energies agreed within 0.13 meV per atom in nine of ten, but about one magnetic run in fifty ended in another state."}, "notes": ["A learned potential took the relaxation's first steps, and DFT finished it. No distortion of lower symmetry was looked for, except any that an order of spins or orbitals brings, so the crystal may be unstable against one.", "The values with spin–orbit coupling rest on a further run, with no atom moved. All the others leave it out.", "The hull is built from a list of measured and predicted phases of these elements, in the same method. Most of those were relaxed by a learned potential and then loosely by DFT, which in a few left the potential's cell as it was.", "In our tests the cohesive energies of 22 transition metals missed by 0.4 eV per atom on average, and a compound carries its elements' errors in proportion.", "The states at the Fermi level are averaged over about 0.1 eV.", "A label such as Al1 counts that element's sites, in the structure's order.", "The formation energy is relative to fcc Pt and fcc Al."], "structure": {"cell": {"a": 3.801, "b": 8.793, "c": 7.803}, "sites": [["Pt", "4c", 0, 0.2215, 0.25], ["Al", "4c", 0, 0.9335, 0.25], ["Al", "8f", 0, 0.3579, 0.5462]], "relaxed_in": "r²SCAN", "before_relaxation": {"source": "a calculated one from the Open Quantum Materials Database", "space_group": "Cmcm", "cell": {"a": 3.743, "b": 8.949, "c": 7.91}, "sites": [["Pt", "4c", 0, 0.2241, 0.25], ["Al", "4c", 0, 0.9367, 0.25], ["Al", "8f", 0, 0.36, 0.5442]]}}, "values": {"formation_energy_eV_per_atom": -0.676, "energy_above_hull_meV_per_atom": 57, "cohesive_energy_eV_per_atom": 4.79, "band_gap_eV": 0.0, "states_at_fermi_level_per_eV_per_atom": 0.27, "unenhanced_sommerfeld_coefficient_mJ_per_K2_per_mol_of_atoms": 0.63, "density_g_per_cm3": 7.03, "volume_Å3_per_atom": 16.3, "magnetic_order": "none", "formation_energy_with_spin_orbit_eV_per_atom": -0.672, "band_gap_with_spin_orbit_eV": 0.0, "states_at_fermi_level_with_spin_orbit_per_eV_per_atom": 0.27, "dimensions_of_bonding": 3, "is_polar": false, "nearest_neighbours_Å": {"Pt–Al": 2.53}, "neighbours": {"Pt": "9 Al at 2.53 to 2.66 Å [tricapped trigonal prism]", "Al1": "3 Pt (1 at 2.53 and 2 at 2.66 Å) and 10 Al (2 at 3.02, 4 at 3.07 and 4 at 3.08 Å)", "Al2": "3 Pt (2 at 2.57 and 1 at 2.60 Å) and 8 Al at 2.60 to 3.08 Å"}, "shortest_distances_of_other_pairs_Å": {"Pt–Pt": 3.8}, "lowest_mixture_of_other_formulas": [{"formula": "Pt8Al21", "space_group": "I4_1/a", "share_of_atoms": 0.906, "formation_energy_eV_per_atom": -0.809, "structure_is_from": "the Materials Project"}, {"formula": "Al", "share_of_atoms": 0.094}], "energy_above_that_mixture_meV_per_atom": 57}, "notes_on_the_results": {"notes": ["Another structure of this formula, one built by analogy with a form of NiAl₃, in space group Pnma, lies 22 meV per atom below the crystal. That structure has a formation energy of −0.698 eV per atom and 16.3 Å³ per atom, and is listed with 16 atoms in its primitive cell. On its own mesh of k-points, that structure's gap is zero in r²SCAN.", "No moments survive from a start with parallel spins."]}, "run_times": {"relaxation_and_ground_state": ["The learned potential PET-MAD, first guess at the structure, which DFT may not use (8 atoms): 12 s on 4 vCPUs (AMD EPYC).", "r²SCAN single point, 4 runs (8 atoms): from 4 s (80 k-points, spin-polarised) to 18 s (240 k-points, spin-polarised, light settings) on 4 vCPUs, summing to 50 s.", "r²SCAN relaxation, 2 runs (8 atoms): 9 s (320 k-points, 8 steps) and 15 s (800 k-points, 6 steps) on 16 vCPUs (Intel Xeon).", "r²SCAN single point with band energies (8 atoms, 400 k-points, bands at 292 k-points): 7 s on 16 vCPUs (Intel Xeon).", "r²SCAN single point with density of states (8 atoms, 144 k-points, 1,152-point k-mesh for the density of states): 13 s on 4 vCPUs (Intel Xeon).", "r²SCAN+SOC single point with density of states (8 atoms, 144 k-points, 1,152-point k-mesh for the density of states): 29 s on 16 vCPUs (Intel Xeon).", "Together these used 21 vCPU-minutes."]}}